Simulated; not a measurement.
{"formula": "K2Ta4O11", "space_group": "R-3c", "property": "orbital make-up of the electronic states", "method": {"name": "r²SCAN, with Löwdin's projections of the states", "program": "our DFT code", "known_error": "In our tests on 61 crystals, our DFT code and VASP agreed within 0.05 eV on a centre and 1 point on a share nine times in ten, but another choice of orbitals often changes a share by 10 to 60% of itself, and typically moves a centre by 0.1 eV, or by 0.3 for an early metal's d and 0.7 for a metal's p."}, "notes": ["Our DFT code projects the states on free atoms' orbitals, made orthogonal by Löwdin's method, and our own script averages over energy, so counts and shares are approximate.", "A shell's centre is the mean energy of the middle 80% of its filled states, over all its element's atoms, and its marks are the means around their 10% and 90% points. Its count includes its share of the bonds, so a formally empty shell has one too.", "What a shell has below the lowest energy that is counted, as in the 2s bands of N, O and F, is left out, so its count can be short.", "Energies are from the valence-band top, and states are counted down to −12 eV, or −17 for K 3p. A shell may have gaps between its marks, so its centre is a mean and needn't be a level. Weight in a distant band can pull a mark far out, and the centre too.", "The shares of the highest filled and the lowest empty state are means over any states that are degenerate with them. Those within 0.3 eV can differ, since a flatter band nearby can outweigh that state.", "The rest of the states lies in shells that aren't named, such as most elements' outer s, or in no orbital, as between the atoms. Most metals' empty p shells aren't projected on, so their neighbours' counts and shares take in part of that weight.", "These states are calculated without spin–orbit coupling, which would split Ta 5d.", "The remaining notes are on the crystal's structure and ground state.", "In a wide-gap oxide of Ti, V, Nb, Ta, Mo or W, the gap in r²SCAN is typically 0 to 15% below the measured edge of absorption, by our tests.", "With spin–orbit coupling a gap in r²SCAN is usually too narrow, so it needn't be nearer the real one than the gap without."], "caution": "The crystal's structure or ground state is in some doubt; see the notes after the results.", "structure": {"cell": {"a": 6.284, "c": 36.95}, "sites": [["K", "12c", 0, 0, 0.174], ["Ta", "6b", 0, 0, 0], ["Ta", "18e", 0.3653, 0, 0.25], ["O", "12c", 0, 0, 0.0936], ["O", "18e", 0.7551, 0, 0.25], ["O", "36f", 0.0387, 0.2717, 0.5316]], "relaxed_in": "r²SCAN", "starting_structure": "a calculated one from the Materials Project"}, "values": {"filled_shells": {"K 3p": {"electrons_per_atom": 6.0, "centre_eV": -10.88, "lower_mark_eV": -11.0, "upper_mark_eV": -10.8}, "Ta 5d": {"electrons_per_atom": 2.3, "centre_eV": -3.6, "lower_mark_eV": -5.3, "upper_mark_eV": -1.5}, "O 2p": {"electrons_per_atom": 4.9, "centre_eV": -2.22, "lower_mark_eV": -4.8, "upper_mark_eV": -0.4}}, "shares_within_0.3_eV_of_the_valence_band_top_percent": {"O 2p": 96, "Ta 5d": 2, "the rest": 2}, "shares_within_0.3_eV_of_the_conduction_band_bottom_percent": {"Ta 5d": 85, "O 2p": 13, "the rest": 2}, "shares_of_the_highest_filled_state_percent": {"O 2p": 97, "Ta 5d": 1, "the rest": 2}, "shares_of_the_lowest_empty_state_percent": {"Ta 5d": 86, "O 2p": 11, "the rest": 2}}, "ground_state": {"method": "r²SCAN", "program": "our DFT code", "energy_above_hull_meV_per_atom": 0, "magnetic_order": "none"}, "notes_on_the_results": {"notes": ["The highest energy at which K 3p holds most of the states is −10.74 eV, and the next band begins 4.70 eV above that.", "The remaining notes are on the crystal's structure and ground state.", "The ground state's band edges weren't searched for again with spin–orbit coupling, so its gap with that may be too wide."]}, "run_times": {"this_property": ["Our DFT code, r²SCAN single point with density of states (34 atoms, 5×5×5 k-mesh, 11×11×11 k-mesh for the density of states): 81 s on 16 vCPUs (AMD EPYC)."]}}